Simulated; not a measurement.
{"formula": "Ni3Se2", "space_group": "R32", "property": "vacancy", "of": {"defect": "Ni vacancy", "charge": 0}, "method": {"name": "r²SCAN supercell, relaxed in a fixed cell", "program": "dft", "known_error": "In 25 pure metals the vacancy's energy was 0.3 eV from the measured one on average and up to 1.1 eV off; no alloy or metallic compound was checked, and of magnetic compounds only two oxides, whose O vacancies were 0.3 and 0.9 eV too high."}, "notes": ["It is in a supercell of 50 atoms that repeats every 9.4 Å.", "In the compound the chemical potential of Ni is at most its element's, and wherever it is lower, the vacancy costs less by as much."], "values": {"formation_energy_with_its_atom_put_in_its_element_eV": 0.3, "the_same_with_no_atom_moved_eV": 0.36, "element_as": "ferromagnetic fcc Ni (space group Fm-3m)", "change_of_net_moment_muB": 0.0}, "structure": {"cell": {"a": 5.978, "c": 7.202}, "sites": [["Ni", "9d", 0.2473, 0, 0], ["Se", "6c", 0, 0, 0.2575]], "relaxed_in": "r²SCAN", "starting_structure": "a measured one from the Crystallography Open Database"}, "ground_state": {"method": "r²SCAN", "program": "dft", "energy_above_hull_meV_per_atom": 0, "magnetic_order": "none"}, "notes_on_the_results": {"notes": ["Relaxing moves the nearest atoms: 4 Se by 0.01 Å inwards on average; 4 Ni by 0.01 Å inwards on average.", "A learned potential (PET-OMat) gave DFT its first guess, and found no other low minimum by pushing the atoms around this vacancy."]}, "run_times": {"this_property": ["The learned potential PET-OMat, relaxations of a supercell with a vacancy (49 atoms, 1 defect position): 25 s on 16 vCPUs (AMD EPYC).", "r²SCAN relaxation in a fixed cell, 2 runs (3×3×3 k-mesh, 4 steps): 67 s (50 atoms) and 2.4 min (49 atoms) on 16 vCPUs (Intel Xeon).", "r²SCAN single point, 5 runs: from 42 s (5 atoms, 2,100 k-points) to 5.7 min (49 atoms, 210 k-points) on 16 vCPUs, summing to 14 min.", "r²SCAN single point (5 atoms, 270 k-points): 21 s on 4 vCPUs (Intel Xeon).", "Together these used 4.9 vCPU-hours.", "Its runs, timed or not, include those on the perfect crystal, but not any shared ones behind its element's energy."]}}